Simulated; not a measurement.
{"formula": "Cs2Mg2InCl7", "space_group": "I4/mmm", "property": "spin–orbit splittings at the band edges", "method": {"name": "r²SCAN with spin–orbit coupling", "program": "dft", "known_error": "In our tests on 11 semiconductors with no atom heavier than tellurium, r²SCAN's split-off energies were typically 5% under the measured ones (in Carrier and Wei, arXiv:cond-mat/0403409), while its gaps are usually too narrow, and its spin splittings have had only one test against measurement (Sakano et al., arXiv:1205.3005)."}, "notes": ["The bands, and so the gap, were made self-consistent with spin–orbit coupling, with no atom moved.", "The crystal has an inversion, which with time reversal keeps every level twofold, so no band's spins are split.", "Coordinates of k are in the reciprocal axes of the conventional cell.", "The remaining notes are on the crystal's structure and ground state.", "The gap of a halide in r²SCAN+rVV10 is typically 25 to 35% too narrow, by our tests."], "values": {"r²SCAN_gap_without_the_coupling_eV": 4.59, "r²SCAN_gap_with_the_coupling_eV": 4.56, "valence_top_at": "zone-boundary point k = (0.5, 0, 0.5)", "conduction_bottom_at": "zone-boundary point k = (0, 0, 1)", "valence_spin_splitting_meV": 0, "valence_spin_splitting_coefficient_α_eV_Å": 0, "conduction_spin_splitting_meV": 0, "conduction_spin_splitting_coefficient_α_eV_Å": 0}, "structure": {"cell": {"a": 5.008, "c": 26.592}, "sites": [["Cs", "4e", 0, 0, 0.1826], ["Mg", "4e", 0, 0, 0.4064], ["In", "2a", 0, 0, 0], ["Cl", "2b", 0, 0, 0.5], ["Cl", "4e", 0, 0, 0.3131], ["Cl", "8g", 0, 0.5, 0.0903]], "relaxed_in": "r²SCAN+rVV10", "starting_structure": "a calculated one from the Alexandria database"}, "ground_state": {"method": "r²SCAN+rVV10", "program": "dft", "energy_above_hull_meV_per_atom": 42, "magnetic_order": "none"}, "notes_on_the_results": {"notes": ["Without the coupling, neither edge is a threefold level that lies clear of the other bands, so no split-off energy is given."]}, "run_times": {"this_property": ["r²SCAN single point, 2 runs (12 atoms): 8 s (25 k-points) and 14 s (128 k-points) on 4 vCPUs (Intel Xeon).", "r²SCAN single point with band energies, 2 runs (12 atoms, 25 k-points): 12 s (bands at 17 k-points) and 15 s (bands at 31 k-points) on 4 vCPUs (Intel Xeon).", "r²SCAN+SOC single point with band energies (12 atoms, 25 k-points, with a search for the band edges over many further k-points): 13 s on 16 vCPUs (Intel Xeon).", "Together these used 6.7 vCPU-minutes."]}}